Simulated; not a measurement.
{"formula": "Ag5ClF4", "space_group": "I4/m", "property": "orbital make-up of the electronic states", "method": {"name": "r²SCAN, with Löwdin's projections of the states", "program": "our DFT code", "known_error": "In our tests on 61 crystals, our DFT code and VASP agreed within 0.05 eV on a centre and 1 point on a share nine times in ten, but another choice of orbitals often changes a share by 10 to 60% of itself, and typically moves a centre by 0.1 eV, or by 0.3 for an early metal's d and 0.7 for a metal's p."}, "notes": ["Our DFT code projects the states on free atoms' orbitals, made orthogonal by Löwdin's method, and our own script averages over energy, so counts and shares are approximate.", "A shell's centre is the mean energy of the middle 80% of its filled states, over all its element's atoms, and its marks are the means around their 10% and 90% points. Its count includes its share of the bonds, so a formally empty shell has one too.", "What a shell has below the lowest energy that is counted, as in the 2s bands of N, O and F, is left out, so its count can be short.", "Energies are from the valence-band top, and states are counted down to −12 eV. A shell may have gaps between its marks, so its centre is a mean and needn't be a level. Weight in a distant band can pull a mark far out, and the centre too.", "The shares of the highest filled and the lowest empty state are means over any states that are degenerate with them. Those within 0.3 eV can differ, since a flatter band nearby can outweigh that state.", "The remaining notes are on the crystal's structure and ground state.", "r²SCAN puts Cu's and Ag's filled d levels too high, so such a compound's gap is typically 1 to 2 eV too narrow, and can close."], "caution": "Some of these results are doubtful; see the notes after them.", "structure": {"cell": {"a": 7.919, "c": 5.074}, "sites": [["Ag", "2a", 0, 0, 0], ["Ag", "8h", 0.1745, 0.3914, 0], ["Cl", "2b", 0, 0, 0.5], ["F", "8h", 0.1102, 0.6991, 0]], "relaxed_in": "r²SCAN", "starting_structure": "a calculated one from the Alexandria database"}, "values": {"filled_shells": {"Ag 4d": {"electrons_per_atom": 9.9, "centre_eV": -1.67, "lower_mark_eV": -3.6, "upper_mark_eV": -0.7}, "Cl 3p": {"electrons_per_atom": 5.5, "centre_eV": -4.08, "lower_mark_eV": -5.4, "upper_mark_eV": -0.7}, "F 2p": {"electrons_per_atom": 5.7, "centre_eV": -4.01, "lower_mark_eV": -5.0, "upper_mark_eV": -1.1}}, "shares_within_0.3_eV_of_the_valence_band_top_percent": {"Ag 4d": 65, "F 2p": 20, "Cl 3p": 13, "the rest": 2}, "shares_within_0.3_eV_of_the_conduction_band_bottom_percent": {"Ag 4d": 7, "F 2p": 3, "Cl 3p": 2, "the rest": 88}, "shares_of_the_highest_filled_state_percent": {"Ag 4d": 64, "F 2p": 21, "Cl 3p": 15, "the rest": 1}, "shares_of_the_lowest_empty_state_percent": {"Ag 4d": 7, "F 2p": 2, "the rest": 91}}, "ground_state": {"method": "r²SCAN", "program": "our DFT code", "energy_above_hull_meV_per_atom": 7, "magnetic_order": "none"}, "notes_on_the_results": {"notes": ["The rest of the states lies in shells that aren't named, such as most elements' outer s, or in no orbital, as between the atoms. At the conduction-band bottom it is so large that the named shells are a poor description. Most metals' empty p shells aren't projected on, so their neighbours' counts and shares take in part of that weight."]}, "run_times": {"this_property": ["Our DFT code, r²SCAN single point with density of states (10 atoms, 7×7×7 k-mesh, 13×13×13 k-mesh for the density of states): 26 s on 16 vCPUs (Intel Xeon)."]}}